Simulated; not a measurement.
{"formula": "Sr7Hf(BO3)6", "space_group": "R-3", "property": "point defect", "of": {"defect": "F on O's site", "site": ["O", "18f", 0.0067, 0.7428, 0.7992]}, "method": {"name": "HSE06 supercell at one k-point, with the atoms held where r²SCAN left them after a search in PBEsol, and corrected for its size", "program": "VASP 6.6.1, with our DFT code for the band gap and the permittivities, and pydefect 0.10.1 for the correction"}, "notes": ["The study in r²SCAN has these doubts. A charge more negative than −1 would be unusual for this defect, and isn't counted. Its last electrons may be trapped on the host's atoms beside it. Whether a charge more negative than −1 is stable isn't known, since that turns on an energy that this method can't give. The hybrid ran only on its structures, so a level beside a charge of −2 isn't settled here either.", "Only the nearest neighbours are listed, so longer bonds may be left out.", "The remaining notes are on the crystal's structure and ground state.", "The gap in r²SCAN is typically 20 to 30% too narrow, by our tests."], "caution": "Some of these results are doubtful; see the notes after them.", "structure": {"cell": {"a": 12.497, "c": 9.413}, "sites": [["Sr", "3a", 0, 0, 0], ["Sr", "18f", 0.0406, 0.4628, 0.316], ["Hf", "3b", 0, 0, 0.5], ["B", "18f", 0.0553, 0.1988, 0.2429], ["O", "18f", 0.0067, 0.7428, 0.7992], ["O", "18f", 0.0399, 0.1561, 0.3844], ["O", "18f", 0.0475, 0.8669, 0.1581]], "relaxed_in": "r²SCAN", "starting_structure": "a calculated one from the Materials Cloud three-dimensional crystals database, as copied in the data set Massive Atomic Diversity"}, "values": {"host_band_gap_eV": 6.12, "stable_charges": [1, -1], "further_charges_may_be_stable": true, "transition_levels": [{"charges": "+1/-1", "above_valence_band_eV": 4.76, "below_conduction_band_eV": 1.37}]}, "ground_state": {"method": "r²SCAN", "program": "our DFT code", "energy_above_hull_meV_per_atom": 0, "magnetic_order": "none"}, "notes_on_the_results": {"notes": ["Charges from +1 to −3 were calculated, in a supercell of 64 atoms whose images lie 9.6 Å apart. There, at one mean-value k-point, away from Γ, VASP relaxed 19 defect structures with PBEsol, and then, with r²SCAN, the best at each charge that the defect held. A relaxation stops, often at its first step in the second functional, once it is predicted to gain under 4 meV more in the first or 8 meV in the second, and that gain is counted. One that runs out of steps may have up to 50 meV left. The size correction (after Kumagai and Oba) uses a static permittivity of 10.5 to 11.1 by axis. Of three sites it is on the one that is lowest at a charge of +1, by 0.03 and 0.50 eV in PBEsol. Its other charges were started only there, and on another site its levels may differ.", "VASP then ran HSE06 on five of the defect's structures and on the perfect cell, with the atoms held. Those are the states that were stable in r²SCAN or might become so, and the hybrid hasn't tested any other charge. The valence-band top is the perfect cell's highest level, moved by r²SCAN's step from its k-point to the true top, and the gap of 6.1 eV is HSE06's by our DFT code. These values leave out spin–orbit coupling, which hardly changes the ground state's gap.", "As the Fermi level rises through the gap, the defect's charge seems to go from +1 to −1, then −2. (+1/−1) lies 4.76 eV above the valence-band top and 1.37 eV below the conduction-band bottom. It takes more than one electron at once (negative U), and there the charge 0 lies 0.36 eV higher. (−1/−2) isn't settled, and came out 5.92 eV above the valence-band top and 0.20 eV below the conduction-band bottom.", "Counting from the valence-band top, the study from r²SCAN's energies, in the same gap, has (+1/−1) at 4.75 eV; (−1/−2) at 5.87 eV. Not all of that study's levels are settled.", "At a charge of +1, it has 1 B at 1.46 Å, where O had 1 B at 1.36 Å. At a charge of −1, it has 3 Sr at 2.42 to 2.48 Å, 1 B at 2.44 Å and 3 O at 2.65 to 2.86 Å, where O had 1 B at 1.36 Å, 2 O at 2.38 to 2.41 Å and 2 Sr at 2.52 to 2.57 Å, and lies 0.5 Å off the site, and one B atom has moved 0.8 Å away from the defect's site. At a charge of −2, with one unpaired electron and 56% of the atoms' spin on one Hf, it has 3 Sr at 2.37 to 2.42 Å, 1 B at 2.60 Å and 3 O at 2.62 to 2.77 Å, where O had 1 B at 1.36 Å, 2 O at 2.38 to 2.41 Å and 2 Sr at 2.52 to 2.57 Å, and lies 0.6 Å off the site, and one B atom has moved 0.9 Å away from the defect's site.", "That near the conduction-band bottom, and at so high a charge, (−1/−2) may not lie in the gap at all, given the error of the correction for the cell's size.", "HSE06 often makes so wide a gap too narrow, by a few tenths of an eV or, in the widest, by over 2 eV, so levels may lie further from one edge or both than is given, and one just inside the true gap may be missed."], "on_the_method": {"known_error": "Twenty donors' levels were 0.13 eV from measured ones on average, but the eight deeper than 0.1 eV were 0.3 off and the worst 1.2."}}, "run_times": {"this_property": ["Our DFT code, HSE06 single point with band energies (32 atoms, 3×3×3 k-mesh, bands at 1 k-point): 1.9 min on 16 vCPUs (AMD EPYC).", "Our DFT code, r²SCAN single point with band energies (32 atoms, 54 k-points, bands at 4 k-points): 10 s on 16 vCPUs (AMD EPYC).", "Our DFT code, r²SCAN DFPT Γ-point phonons, permittivity and Born charges with their ground state (32 atoms, 3×3×3 k-mesh, further k-points of its own for the field's response): 76 s on 16 vCPUs (AMD EPYC).", "pydefect, finite-size charge corrections, 24 runs: 1 to 3 s each on 4 vCPUs (AMD EPYC), summing to 56 s.", "Its runs, timed or not, include those on the perfect crystal, and the semilocal search for the defect's structures."]}}